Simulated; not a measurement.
{"fragment": "CH3OH", "formula": "CH4O", "face": "NiAl(100)", "about": "Part of a network of reactions for the thermal atomic layer deposition of NiAl on itself. The slab was cut from the crystal at rev-vdW-DF2's lattice (a = 2.881 Å), and is 8.6 Å thick, with its lowest 57% of atoms held and Al outermost. In rev-vdW-DF2 its surface energy is 26% above that of the lowest face that was tried, (110), at chemical potentials midway between those of the film's equilibria with its two neighbouring solids. In rev-vdW-DF2's tests of this slab with Cl, CO and an adatom, a finer k-mesh than the energies' moved an energy of adsorption by up to 0.02 eV (1.4%), a wider cell (where the site was the same) by 0.007 eV (0.4%), and more held layers by 0.03 eV (1.9%), where the percentages are of those energies' mean size.", "method": "Plane-wave PAW DFT. rev-vdW-DF2 made the structures and vibrations, from starts that learned potentials proposed, and r²SCAN+rVV10, optB88-vdW and RPBE are single points on those structures. optB88-vdW is close kin to rev-vdW-DF2, so their agreement shows little, and RPBE has no dispersion, so it binds large fragments too weakly. A star marks what is adsorbed. Each fragment is alone in its cell on a clean face, where a film that grows is crowded and rough. Energies are electronic, with no zero-point energy unless they say so. The slab is Al48Ni36, with its lowest 48 atoms held, in a cell of 1.00 nm² by 25 Å, with a dipole correction. Its k-mesh is 2×2 shifted for structures and 3×3 shifted for energies, which are extrapolated from a Gaussian smearing of 0.2 eV. Each energy had a search for lower electronic states. rev-vdW-DF2's also tested for a magnet, and the other methods have spin only where it found one. Free molecules and solids were relaxed in rev-vdW-DF2 too, in cells and meshes of their own, and each method has one cutoff for them and the slab. Atoms count as bonded within 1.22 times the sum of their covalent radii plus 0.1 Å, and hollows of different stacking aren't told apart. Wavenumbers are with the slab held still, so by the reduced mass the stretch of a bond to one of its atoms is too low, by up to about half where that atom is much the lighter.", "search": "The learned potential PET-MAD relaxed 40 starts, which were made by docking it at random sites. It then tried 16 changes to the lowest. Another learned potential relaxed 96 more starts. DFT relaxed 3 of the proposed structures.", "known_errors": ["Against 9 binding energies of H, O and small molecules on Ru, Rh and Ir, derived from measurements, the mean absolute error was 0.33 eV (29% of the mean size) in rev-vdW-DF2, 0.49 (43%) in r²SCAN+rVV10, 0.33 (29%) in optB88-vdW and 0.29 (25%) in RPBE. In rev-vdW-DF2, all of them were too strong. RPBE's error is mostly that of NH₃ and two alkanes, which it binds too weakly or not at all. In rev-vdW-DF2, 7 differences between them of over 0.2 eV (0.61 on average) were 25% off, and 100% had the right sign. So rev-vdW-DF2 missed our pass mark (0.2 eV and 25%, with differences under 50% off and 85% right in sign). Trends between faces are barely tested. No measured case had a halogen, a precursor or a large ligand, or was on Mo or a compound.", "A random 75 early fragments were searched again, about three times as hard and from another seed. In rev-vdW-DF2 that found a state over 0.1 eV lower (3% of a mean formation energy) in 6 of them, by at most 0.8 eV. The larger ones among them had had about 50 to 65 starts on PET-MAD, where later ones have 112."], "adsorption_energy_eV": {"reaction": "CH3OH(g) → CH3OH*", "rev-vdW-DF2": -1.03, "r²SCAN+rVV10": -1.16, "optB88-vdW": -1.06, "RPBE": -0.52, "range": "0.64 eV, 68% of their mean size (0.13 eV without RPBE)", "signs": "agree"}, "formation_energy_eV": {"reaction": "CH4(g) + H2O(g) → CH3OH* + H2(g)", "rev-vdW-DF2": 0.14, "r²SCAN+rVV10": 0.12, "optB88-vdW": 0.09, "RPBE": 0.77, "range": "0.68 eV, 243% of their mean size (0.05 eV without RPBE)", "signs": "agree"}, "desorption": {"about": "Whole, by detailed balance with an ideal gas, assuming that every collision sticks with no barrier, on 15 sites a nm². It may react sooner. The adsorbate's atoms vibrate harmonically on a rigid slab, with imaginary modes and those under 50 cm⁻¹ raised to that, which understates the entropy of what is loosely bound.", "°C": [200, 300, 400], "rev-vdW-DF2_zero_point_change_on_adsorbing_eV": 0.04, "free_energy_of_adsorption_at_10_Pa_eV": {"rev-vdW-DF2": [0.16, 0.39, 0.63], "r²SCAN+rVV10": [0.04, 0.27, 0.51], "optB88-vdW": [0.13, 0.37, 0.6], "RPBE": [0.67, 0.91, 1.14]}, "log10_rate_constant_per_s": {"rev-vdW-DF2": [5.8, 7.6, 8.8], "r²SCAN+rVV10": [4.5, 6.5, 7.9], "optB88-vdW": [5.6, 7.4, 8.6], "RPBE": [11.3, 12.1, 12.6], "range": [6.8, 5.6, 4.7], "range_without_RPBE": [1.3, 1.1, 0.9]}}, "in_rev-vdW-DF2": {"bonded": "O to 1 Al", "bonds_to_the_slab_Å": {"O5–Al(s)": [1.96]}, "own_bonds_Å": {"C1–H2": 1.1, "C1–H3": 1.1, "C1–H4": 1.1, "C1–O5": 1.46, "O5–H6": 1.0}, "bader_charge_e": -0.18, "bader_charges_e": {"C1": 0.41, "H2": 0.04, "H3": 0.05, "H4": 0.03, "O5": -1.25, "H6": 0.53}, "work_function_eV": {"clean": 4.22, "with_it": 3.52}, "largest_move_of_a_slab_atom_Å": 0.08, "wavenumbers_cm-1": "62 76 113 149 194 307 498 936 1064 1131 1296 1408 1429 1438 2945 3034 3059 3201", "structure_Å": "C1 0.00 0.00 3.01; H2 0.34 -0.38 3.98; H3 0.40 1.00 2.82; H4 -1.10 0.01 2.95; O5 0.54 -0.86 1.96; H6 0.22 -1.79 2.06; Al(s) 0.51 -0.52 0.02"}, "run_times": ["a search for a fragment's poses with the learned potential PET-MAD (90 atoms): 236 s on 16 vCPUs (AMD EPYC).", "relaxations with a learned potential, and not DFT (90 atoms): 16 s on one shared H100.", "rev-vdW-DF2 relaxation of a slab, 4 runs (84 to 90 atoms): 53 to 236 s each on 16 vCPUs (AMD EPYC, Intel Xeon).", "rev-vdW-DF2 single point on a slab, with a search for lower electronic states, 3 runs (84 to 90 atoms): 25 to 516 s each on 16 vCPUs (AMD EPYC, Intel Xeon).", "r²SCAN+rVV10 single point on a slab, with a search for lower electronic states, 2 runs (84 to 90 atoms): 214 to 420 s each on 16 vCPUs (Intel Xeon).", "optB88-vdW single point on a slab, with a search for lower electronic states, 2 runs (84 to 90 atoms): 37 to 100 s each on 16 vCPUs (AMD EPYC, Intel Xeon).", "RPBE single point on a slab, with a search for lower electronic states, 2 runs (84 to 90 atoms): 41 to 58 s each on 16 vCPUs (AMD EPYC, Intel Xeon).", "rev-vdW-DF2 force constants of an adsorbate by finite differences in the DFT code (90 atoms): 1,529 s on 16 vCPUs (Intel Xeon)."]}